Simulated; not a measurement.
{"formula": "Na2Mn(SO4)2·4H2O", "space_group": "P2_1/c", "property": "refractive index and optical absorption", "method": {"name": "r²SCAN+U by independent particles, moved to HSE06's gap, without excitons, local fields, phonons or spin–orbit coupling", "program": "dft", "known_error": "We have no test on magnets, and in our tests on 54 other crystals with direct gaps over 1.2 eV, it missed the refractive index measured below the gap by 3% on average."}, "notes": ["In a magnet one shift for all transitions is crude, and those within an ion's own shell, which colour many such crystals, are missing.", "The onsets share the error of HSE06's gap. We have no test on such salts of divalent manganese, and in our tests on ten ionic halides without moments, to which it gave 4 to 6 eV, HSE06 was 1.1 to 2.6 eV narrower than the measured band gap.", "The remaining notes are on the crystal's structure and ground state.", "In our tests on oxides of divalent Mn or Ni, the gap in r²SCAN with a U was mostly too narrow, by up to 1.8 eV.", "r²SCAN+U can choose the wrong magnetic order, or give one to a crystal that really has none."], "caution": "The crystal's structure or ground state is in some doubt; see the notes after the results.", "values": {"refractive_index_at_long_wavelengths": 1.53, "electronic_permittivity": 2.33, "refractive_index_at_589_nm": 1.54, "refractive_index_at_589_nm_by_polarisation": {"at 38° from c": 1.53, "at 47° from a": 1.54, "along b": 1.54}, "birefringence_at_long_wavelengths": 0.013, "birefringence_at_589_nm": 0.013, "abbe_number": 80, "onset_of_direct_absorption_at_1_per_μm_eV": 7.47, "onset_above_band_gap_eV": 1.87, "onset_of_direct_absorption_at_10_per_μm_eV": 8.81, "direct_absorption_at_589_nm_per_μm": 0, "efficiency_of_an_ideal_solar_cell_0.5_μm_thick_by_direct_absorption_percent": 0.0}, "structure": {"cell": {"a": 5.479, "b": 8.338, "c": 11.187, "beta": 99.38}, "sites": [["Na", "4e", 0.1213, 0.0752, 0.3652], ["Mn", "2a", 0, 0, 0], ["H", "4e", 0.2439, 0.7173, 0.0142], ["H", "4e", 0.2212, 0.6426, 0.3363], ["H", "4e", 0.2375, 0.0448, 0.8112], ["H", "4e", 0.3366, 0.7066, 0.6386], ["S", "4e", 0.3806, 0.2089, 0.6364], ["O", "4e", 0.1261, 0.5421, 0.3281], ["O", "4e", 0.1862, 0.7216, 0.5789], ["O", "4e", 0.2148, 0.0833, 0.5785], ["O", "4e", 0.3259, 0.1353, 0.0743], ["O", "4e", 0.3556, 0.2242, 0.767], ["O", "4e", 0.3559, 0.6682, 0.8691]], "relaxed_in": "r²SCAN+U (U = 1.7 eV on Mn)", "starting_structure": "a measured one from the Crystallography Open Database"}, "ground_state": {"method": "r²SCAN+U", "program": "dft", "energy_above_hull_meV_per_atom": 0, "magnetic_order": "ferromagnetic", "kind_of_order_is_decided_in_this_method": false}, "notes_on_the_results": {"notes": ["Every transition is moved up by 1.15 eV, which makes the least direct gap 5.61 eV, as in HSE06. That is also its band gap.", "The transition across r²SCAN+U's least direct gap, at Γ, is forbidden or nearly so: its Kane energy 2|p|²/m is under 0.01 eV. The first transition at that point whose mean Kane energy is 1 eV or more lies 2.84 eV higher.", "Direct absorption that is under 1 per μm, but can still matter in a thick piece, begins at the least direct gap of 5.61 eV.", "Some polarisation reaches 1 per μm at 7.42 eV, and at 7.57 eV all of them do, a spread of 0.15 eV. The first polarisation lies along b and the last at 15° from c, 90° apart.", "Up to 13 eV, the mean ε₂, smoothed, has peaks of 0.35 at 8.1 eV and 2.9 at 10.9 eV.", "The remaining notes are on the crystal's structure and ground state.", "The magnetic order is undecided, since the lowest states are too close to rank with confidence.", "The gap depends on the order: in r²SCAN+U and on the same k-points, another state, with opposed spins and no net moment, has a gap that is 0.11 eV wider."]}, "run_times": {"this_property": ["HSE06 single point with band energies (50 atoms, 18 k-points, bands at 6 k-points, spin-polarised): 2.0 min on 16 vCPUs (AMD EPYC).", "r²SCAN+U single point with independent-particle optics, 2 runs (50 atoms, 84 k-points, spin-polarised): 77 s (1 k-point for the optics, 86 empty bands) and 42 min (132 empty bands) on 16 vCPUs (AMD EPYC).", "Together these used 12 vCPU-hours."]}}